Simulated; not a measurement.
{"conductor": "Cu (fcc)", "boundary": "Σ3 (771)/(113)[1-10] asymmetric tilt boundary", "disorientation_deg": 60.0, "series": ["The resistance of grain boundaries in Cu (fcc): the misorientation of the (111) twin, on other planes through [1-10]", "The resistance of the Σ3 (771)/(113)[1-10] asymmetric tilt boundary in cubic conductors"], "method": "Landauer transmission at zero bias between two semi-infinite perfect crystals, from plane-wave PAW DFT in our DFT code, in r²SCAN, PBEsol and LAK (the meta-GGA of Lebeda, Aschebrock and Kümmel), all on one structure. The junction's potential comes from a slab of 155 atoms, with about 15 Å or more of each crystal, k-points that span 38 Å or more, a Gaussian smearing of 0.1 eV and no search for lower electronic states. The program then solved that slab again with Fermi–Dirac occupations at 300 K, on k-points that it chose for an error of 1% in the resistance (666 inequivalent ones in r²SCAN, where the table of runs counts the first run's). Each crystal's potential comes from a bulk run of its own. The plane waves fade out smoothly around 450 eV in r²SCAN, 360 eV in PBEsol and 570 eV in LAK. The conductance per area, G, is averaged over the electrons' energies at 300 K, with the atoms at rest, and is summed over 1,030 inequivalent k-points in r²SCAN, which the program refined. With G₁ and G₂ the perfect crystals' ballistic conductances, the specific resistance is 1/G − (1/G₁ + 1/G₂)/2, a formula that takes the arriving electrons' directions to be randomised. 1 fΩ m² is 10⁻¹⁵ Ω m².", "structure_found_by": "The clean boundary is flat, ordered and at 0 K. 1,950 trials on interatomic potentials, ranked by the learned potential PET-MAD, proposed its forms. r²SCAN relaxed the best in a periodic bicrystal, whose boundaries are about 13 Å apart, and this is the lowest that ended soundly, or the simplest that ties with it. It was then set between two perfect crystals at r²SCAN's lattice, which were held at the offset of that bicrystal's grains, and r²SCAN relaxed the 26 Å between them again, in a slab with about 7 Å or more of each.", "tests": "On 15 ordered grain boundaries in 11 conductors, 25 Å of each crystal in the slab changed the resistance by at most 0.5%. Relaxing a region about 10 Å thicker around each of those boundaries changed its resistance by at most 2%. As a second code, SIESTA with TBtrans repeated 200 of our smaller ordered boundaries in PBEsol, on the same structures and by the same formula. Of those, 95 had a guest, and 183 were drawn at random. It gave no result on 2 more. Our DFT code's whole resistance differed from SIESTA's by a median 1.3%, and by at most 20%.", "lab_check": "This method missed its lab check. As a share of what measured polycrystals show for each boundary crossed, which is itself uncertain by up to twofold, the median resistance of clean coincidence boundaries was about 90% in Al, 20% in Cu and 20% in Ni. Against less certain measurements it was about 50% in Au and 80% in Mo. Aluminium's coherent twin resisted 9 times as much as in its one measurement, in each of two programs. Earlier studies by this method missed too, as real boundaries in bulk metals resisted more than the calculated ones.", "results": {"r²SCAN": {"specific_resistance_fOhm_m2": 0.0963, "conductance_per_fOhm_m2": 1.037, "perfect_crystal's_ballistic_conductance_per_fOhm_m2": {"lower grain": 1.17, "upper grain": 1.13}, "percent_of_channels_reflected": {"lower grain": 11.3, "upper grain": 8.63}, "percent_that_must_reflect_for_want_of_a_channel_at_the_same_wavevector_of_this_cell": {"lower grain": 7.0, "upper grain": 4.0}, "program's_estimate_of_the_k_sum's_error_in_the_conductance_percent": 0.4}, "PBEsol": {"specific_resistance_fOhm_m2": 0.095, "conductance_per_fOhm_m2": 1.04, "perfect_crystal's_ballistic_conductance_per_fOhm_m2": {"lower grain": 1.17, "upper grain": 1.14}, "percent_of_channels_reflected": {"lower grain": 11.2, "upper grain": 8.56}, "percent_that_must_reflect_for_want_of_a_channel_at_the_same_wavevector_of_this_cell": {"lower grain": 7.0, "upper grain": 4.0}, "program's_estimate_of_the_k_sum's_error_in_the_conductance_percent": 0.4}, "LAK": {"specific_resistance_fOhm_m2": 0.1, "conductance_per_fOhm_m2": 1.031, "perfect_crystal's_ballistic_conductance_per_fOhm_m2": {"lower grain": 1.17, "upper grain": 1.13}, "percent_of_channels_reflected": {"lower grain": 11.7, "upper grain": 8.96}, "percent_that_must_reflect_for_want_of_a_channel_at_the_same_wavevector_of_this_cell": {"lower grain": 7.0, "upper grain": 4.0}, "program's_estimate_of_the_k_sum's_error_in_the_conductance_percent": 0.4}}, "range_across_methods_as_percent_of_their_mean": 5.2, "resistivity_that_one_such_boundary_across_a_line_every_10_nm_would_add_uOhm_cm": {"r²SCAN": 0.963, "PBEsol": 0.95, "LAK": 1.0}, "the_boundary": {"about": "In r²SCAN, for the clean boundary in the periodic bicrystal. A bond joins atoms within 3.05 Å. An atom is disturbed if its neighbours lie, as a root mean square, over a tenth of the shortest bond from their places in either grain.", "lattice_constants_A": [3.576, 3.576, 3.576], "energy_J_m2": 0.42, "excess_volume_A3_per_A2": 0.12, "repeat's_area_A2": 31.8, "the_boundary's_plane_is": "no mirror or glide plane", "disturbed_atoms_per_nm2": 31.4, "net_bonds_missing_per_nm2": 6.3, "shortest_distances_A": {"bicrystal": {"Cu–Cu": 2.42}, "bulk": {"Cu–Cu": 2.53}}}, "its_electrons": {"method": "r²SCAN", "percent_reflected_at_0.15_eV_below_the_Fermi_level_at_it_and_0.15_eV_above": [9.7, 10, 10], "least_and_most_Bader_charge_e": {"between_the_crystals": {"Cu": [-0.03, 0.03]}, "in_the_lower_crystal": {"Cu": 0.0}}}, "structure": {"repeat_in_the_plane_A": [[2.5284, 0.0, 0.0], [-1.2642, 12.5785, 0.0]], "lower_crystal": {"fills_the_heights_below_A": 0.649, "vectors_A": [[-2.5284, 0.0, 0.0], [-1.2642, -12.5785, 0.0], [0.0, -3.5575, 0.3594]], "atoms_A": [["Cu", 1.896, 8.068, 6.579]]}, "atoms_between_A": [["Cu", 0.632, 2.095, 0.827], ["Cu", -0.632, 11.118, 1.186], ["Cu", -0.632, 7.562, 1.549], ["Cu", 1.896, 4.0, 1.909], ["Cu", 1.896, 0.443, 2.269], ["Cu", 0.632, 9.469, 2.626], ["Cu", 0.632, 5.908, 2.982], ["Cu", 0.632, 2.343, 3.343], ["Cu", -0.632, 11.372, 3.703], ["Cu", -0.632, 7.823, 4.064], ["Cu", 1.896, 4.248, 4.422], ["Cu", 1.896, 0.687, 4.789], ["Cu", 0.632, 9.734, 5.146], ["Cu", 0.632, 6.17, 5.489], ["Cu", 0.632, 2.577, 5.861], ["Cu", -0.632, 11.626, 6.235], ["Cu", -0.632, 8.101, 6.578], ["Cu", 1.896, 4.489, 6.915], ["Cu", 1.896, 0.919, 7.33], ["Cu", 0.632, 10.018, 7.688], ["Cu", 0.632, 6.431, 7.971], ["Cu", 0.632, 2.796, 8.367], ["Cu", -0.632, 11.906, 8.815], ["Cu", -0.632, 8.364, 9.082], ["Cu", 1.896, 4.73, 9.368], ["Cu", 1.896, 1.165, 9.932], ["Cu", 0.632, 10.309, 10.24], ["Cu", 0.632, 6.619, 10.432], ["Cu", 0.632, 3.091, 10.826], ["Cu", -0.632, 8.487, 11.537], ["Cu", -0.632, 12.292, 11.576], ["Cu", 1.896, 4.916, 11.847], ["Cu", 1.896, 1.959, 12.614], ["Cu", 0.632, 10.33, 12.674], ["Cu", 0.632, 6.714, 12.912], ["Cu", 0.632, 4.019, 13.768], ["Cu", 0.632, 12.446, 13.86], ["Cu", -0.632, 8.513, 14.006], ["Cu", 0.632, 1.811, 14.872], ["Cu", 1.896, 5.988, 14.921], ["Cu", 0.632, 10.3, 15.115], ["Cu", 1.896, 3.725, 15.971], ["Cu", 0.632, 7.907, 16.069], ["Cu", -0.632, 12.186, 16.065], ["Cu", 0.632, 5.627, 17.093], ["Cu", 1.896, 1.489, 17.091], ["Cu", -0.632, 9.824, 17.188], ["Cu", 0.632, 3.37, 18.167], ["Cu", -0.632, 7.529, 18.215], ["Cu", 0.632, 11.753, 18.202], ["Cu", 1.896, 5.257, 19.269], ["Cu", 0.632, 1.081, 19.255], ["Cu", 0.632, 9.444, 19.311], ["Cu", -0.632, 11.363, 20.351], ["Cu", 1.896, 2.978, 20.335], ["Cu", 0.632, 7.157, 20.367], ["Cu", 1.896, 0.689, 21.421], ["Cu", 0.632, 4.875, 21.433], ["Cu", -0.632, 9.067, 21.454], ["Cu", 0.632, 2.591, 22.5], ["Cu", -0.632, 6.78, 22.52], ["Cu", 0.632, 10.98, 22.51], ["Cu", 1.896, 4.493, 23.593], ["Cu", 0.632, 8.688, 23.603], ["Cu", 0.632, 0.306, 23.586], ["Cu", 0.632, 6.398, 24.67], ["Cu", -0.632, 10.596, 24.666], ["Cu", 1.896, 2.209, 24.662], ["Cu", -0.632, 8.306, 25.752], ["Cu", 0.632, 12.501, 25.746], ["Cu", 0.632, 4.112, 25.749]], "upper_crystal": {"fills_the_heights_above_A": 26.284, "vectors_A": [[2.5284, 0.0, 0.0], [-1.2642, 4.1928, 0.0], [-1.2642, 1.9058, 1.0781]], "atoms_A": [["Cu", 0.632, 9.449, 19.276]]}}, "run_times": ["r²SCAN relaxation between two leads, in our DFT code (108 atoms): 12 s on one H200.", "r²SCAN transmission in our DFT code (155 atoms): 4,415 s on one H200.", "PBEsol transmission in our DFT code (155 atoms): 2,204 s on one H200.", "LAK transmission in our DFT code (155 atoms): 4,035 s on one H200."]}